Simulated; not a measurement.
{"formula": "ZrFeZn", "space_group": "Imma", "property": "electric field gradients and quadrupole couplings", "method": {"name": "r²SCAN", "program": "dft", "known_error": "In our tests on 74 crystals, none a known magnet or with a U, 83 quadrupole couplings lay typically 10% from the measured ones, but small ones can be far off, and in four salts with nearly degenerate d orbitals Fe's Mössbauer splittings were mostly 1.6 to 3 times too large."}, "notes": ["The gradients are for atoms at rest. Vzz is the tensor's principal value of largest size. A coupling is the size of eQVzz/h, for the isotope's tabulated quadrupole moment Q (Stone, IAEA, INDC(NDS)-0833, 2021).", "The gradients are those of the magnetic state, whose order, uneven filling of the orbitals or slight distortion can give a site a gradient or an asymmetry that the structure's symmetry forbids. Where it makes a site's atoms differ, the largest is given. An NQR line leaves out the hyperfine field of that order, which would split it.", "The remaining notes are on the crystal's structure and ground state.", "r²SCAN puts the magnetic metals Cr, Fe and Co too low in energy beside many of their compounds, so one that has been made can seem unstable, most of all where that element is among its competing phases.", "r²SCAN can give a metal moments that are too large, or that the real one lacks, and can choose the wrong order."], "caution": "Some of these results are doubtful; see the notes after them.", "structure": {"cell": {"a": 5.062, "b": 5.127, "c": 7.315}, "sites": [["Zr", "4e", 0, 0.25, 0.621], ["Fe", "4c", 0.25, 0.25, 0.25], ["Zn", "4a", 0, 0, 0]], "relaxed_in": "r²SCAN", "starting_structure": "a calculated one from the Alexandria database"}, "values": {"sites": {"Zr": {"Vzz_1e21_V_per_m2": 2.6, "asymmetry": 0.88, "isotope": "91Zr", "quadrupole_coupling_size_MHz": 11.1, "highest_NQR_line_MHz": 2.98}, "Fe": {"Vzz_1e21_V_per_m2": -4.43, "asymmetry": 0.26}, "Zn": {"Vzz_1e21_V_per_m2": -3.06, "asymmetry": 0.85, "Vzz_axis": "at 32° to its shortest bond (to Fe)", "isotope": "67Zn", "quadrupole_coupling_size_MHz": 9.01, "highest_NQR_line_MHz": 2.44}}}, "ground_state": {"method": "r²SCAN", "program": "dft", "energy_above_hull_meV_per_atom": 106, "magnetic_order": "ferrimagnetic"}, "notes_on_the_results": {"notes": ["At Zr and Fe, a coarser mesh of k-points may change the gradient by up to a quarter, or by 0.04 × 10²¹ V/m² where it is small.", "Where the asymmetry is near 1, Vzz's sign and axis say little."]}, "run_times": {"this_property": ["r²SCAN single point with electric field gradients, 2 runs (6 atoms, spin-polarised): 45 s (1,944 k-points) and 1.8 min (16×16×16 k-mesh) on 16 vCPUs (Intel Xeon)."]}}